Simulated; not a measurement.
{"property": "binding of a point defect to a dislocation", "host": "GaN", "host_structure": "wurtzite", "dislocation": "perfect basal screw dislocation", "burgers_vector": "1/3⟨11-20⟩, 3.18 Å long", "line": "⟨11-20⟩", "form": "shuffle set, in the middle of a six-membered ring (rings as seen along the line)", "defect": "H in place of N", "series": ["Substitutes for N, and its vacancy, at the perfect basal screw dislocation (shuffle set) in GaN, by defect", "H in place of N at the dislocations of GaN, by dislocation"], "definition": "The defect's energy in the perfect crystal less that at its best place found at the core, each over the same cell without it, so that a positive value means attraction. The defect is defined by the atoms added and removed, and may take any shape. The main value has the Fermi level at the middle of each method's own gap, and on each side the charge that HSE06 makes stable there, among those found. The cores' own bands keep their filling.", "cell": "A periodic cell of 576 atoms, 12.7 Å long along the line, has two straight dislocations of opposite sign. Each lies 16 Å from the nearest other, and the cell was strained to cancel its mean stress, except along the line. They were begun undissociated, and the cell is too small for widely split partials. One dislocation takes the defect.", "method": "Plane-wave PAW DFT in our DFT code, at 0 K, with no vibrations or spin–orbit coupling. Every run has a cutoff of 330 eV (the middle of its fade, and below the program's default for many elements) and Gaussian smearing of 0.01 eV. r²SCAN relaxed the structures, at its own lattice. The values in HSE06 and a dielectric-dependent r²SCAN hybrid (18.4% exact exchange, which is 1/ε∞ in r²SCAN) are single points on those. Each supercell's energy follows our DFT code's search for lower electronic states, magnetic ones included. The reference is a perfect supercell of 576 atoms with the same length along the line. Forces are under 0.02 eV/Å, at the k-point (¼, ¼, ¼). Charged cells have Kumagai and Oba's correction, with r²SCAN's static permittivity (a mean of 9.9), and the two cells are aligned by the potential at the atoms farthest from the cores. A charge counts only where our own test finds its carriers bound to the defect, and not spread through the cell or along a core. A carrier that only a hybrid's own relaxation would trap is missed.", "search": "At the core the learned potential PET-MAD made 58 relaxations, from unlike sites and from random leaps. At each charge of the main search another learned potential relaxed 38 starts. DFT relaxed 23 structures: the lowest of those and some sites picked for their strain or bonding, and at other charges its own lowest and some with a bond opened. The perfect crystal was searched likewise, with 13 in DFT.", "known_errors": "This kind of calculation missed its small check against measurements. In Si, r²SCAN binds neutral O 44% and neutral B 90% more strongly than measured, and neutral Au 53% more weakly, though measurements average over sites. A weaker check of sites, mostly against images of nitride alloys, passed with 9 of 10: in eight cases in GaN, AlN and diamond (four from one experiment) r²SCAN puts the solute on the observed side of the core, as its size alone would, and in GaN it picks the dislocation that gathers more Al, but not the one that gathers more Mg. Binding energies in other hosts, and the charge levels, are unchecked. In 15 repeats, a cell with 1.8 times the atoms changed r²SCAN's binding by 0.025 eV (3%) on average, and by up to 0.08 eV (20%) for a charged dopant in GaAs. In 5, a longer line changed it by 0.016 eV (1%) on average. In 29 random cases, two searches from different seeds, one twice as wide and neither with exchanges of atoms, gave main values within 0.05 eV in 25. For a vacancy and an interstitial in SiC they differed by 0.6 and 0.7 eV (19 and 66%). In 6 cases the energy at some charge differed by over 0.1 eV, so the other charges and the levels are less sure. On 67 bindings in 14 semiconductors, r²SCAN in VASP differed by 0.024 eV (2%) on average, and at most by 0.18 eV (43%), for Cu in InP. That leaves out five in which VASP ended in another spin state, and those in which it gave no value. In 58 tests of r²SCAN, PBEsol and RPBE on small cells, these settings gave forces within 0.5% of those at 600 eV with the default cores.", "charge": {"at_the_core": 2, "in_the_perfect_crystal": 2}, "binding_energy_eV": {"r²SCAN": 1.76, "HSE06": 1.77, "dielectric-dependent r²SCAN hybrid": 1.89}, "agreement": "All find attraction. They span 0.13 eV, or 7% of their mean size.", "by_charge": {"+2": {"r²SCAN at the core": "2 Ga at 1.73–1.77 Å, 0.0 μB", "r²SCAN in the perfect crystal": "4 Ga at 2.06–2.47 Å, 0.0 μB", "binding_eV": {"r²SCAN": 1.76, "HSE06": 1.77}}, "+1": {"r²SCAN at the core": "2 Ga at 1.71–1.76 Å, 1.0 μB", "r²SCAN in the perfect crystal": "2 Ga at 1.77–1.78 Å, 1.0 μB", "binding_eV": {"r²SCAN": 2.27}}, "0": {"r²SCAN at the core": "2 Ga at 1.68–1.69 Å, 0.0 μB", "r²SCAN in the perfect crystal": "2 Ga at 1.67 Å, 0.0 μB", "binding_eV": {"r²SCAN": 2.71, "HSE06": 2.78}}, "−1": {"r²SCAN at the core": "2 Ga at 1.64–1.83 Å, 1.0 μB, but not stable while the clean core is neutral, so the core itself may hold these carriers", "r²SCAN in the perfect crystal": "not calculated"}, "−2": {"r²SCAN at the core": "1 Ga at 1.54 Å, 0.0 μB, but not stable while the clean core is neutral, so the core itself may hold these carriers", "r²SCAN in the perfect crystal": "leaves electrons in a band"}}, "charge_levels": {"about": "Transitions between the charges that count, in eV above the perfect crystal's valence edge, so with no shallow, hydrogen-like ones. HSE06 has only the charges that r²SCAN makes stable in or near its gap, at the core or in the crystal. The core's are given only within the window in which the clean core stays neutral, as judged by the clean array's bands and by opening a bond to trap two carriers, with like trials of one. Here it's narrowed by a deeper trap, which separate runs found by relaxing a guest's charged form without the guest.", "r²SCAN": {"crystal's_gap": 2.37, "in_the_perfect_crystal": {"+2/0": 1.71}, "window": [0.16, 2.15], "at_the_core": {"+2/0": 1.23}, "binding_eV_with_the_Fermi_level_at_the_window's_ends": [1.76, 2.71]}, "HSE06": {"crystal's_gap": 3.21, "in_the_perfect_crystal": {"+2/0": 2.31}, "window": [0.24, 2.98], "at_the_core": {"+2/0": 1.81}, "binding_eV_with_the_Fermi_level_at_the_window's_ends": [1.77, 2.78]}}, "by_place": {"about": "r²SCAN's binding at each unlike place that it relaxed, with the charge 0 there and in the perfect crystal. It leaves out 1 where the defect didn't hold that charge or the other dislocation changed, which may be lower.", "columns": ["x from the core's middle (Å)", "y", "the clean site's volume (% over the crystal's)", "nearest atoms", "binding (eV)"], "rows": [[1.2, 0.7, 3.2, "2 Ga at 1.68–1.69 Å", 2.71], [0.6, 1.4, 3.2, "2 Ga at 1.69–1.70 Å", 2.61], [-2.1, 1.1, 0.4, "2 Ga at 1.72–1.76 Å", 2.01], [-1.4, -2.1, 2.6, "2 Ga at 1.67–1.71 Å", 2.0], [2.3, -0.9, -1.8, "2 Ga at 1.68–1.71 Å", 1.61]]}, "structures_in_r²SCAN": {"about": "Of the main states. Atoms are given in Å from the guest, with z along the line, and at the core y normal to (0001). The crystal's nearest neighbours are 1.95 Å apart. A Löwdin charge depends on its basis, and suits only a comparison of the two places.", "clean_core": {"period_ang": 3.18, "in_6.37_ang_of_line": {"rings_of_3_4_5_or_7_atoms": {}, "atoms_without_their_four_usual_neighbours": {}}, "shortest_and_longest_bonds_ang": {"Ga–N": [1.9, 2.14]}, "least_and_greatest_bond_angle_deg": [91, 130]}, "at_the_core": {"ang_from_the_core's_middle": 2.4, "clean_site's_Voronoi_volume_percent_over_the_crystal's": 0.4, "clean_site's_neighbours": {"Ga": 4}, "electron's_potential_energy_at_the_clean_site_over_the_far_atoms'_eV": 0.08, "nearest_atoms": "2 Ga at 1.73–1.77 Å", "ang_off_its_site": 0.46, "host_atoms_that_moved_over_0.3_bonds": 1, "Lowdin_charge_e": -0.13, "moment_added_to_the_cell_muB": 0.0, "charge_correction_eV": 0.36, "atoms": ["H 0.00 0.00 0.00", "Ga 1.24 0.49 1.11", "Ga -1.66 0.60 -0.06", "Ga 0.36 -2.46 0.68", "N 0.26 -0.18 2.79", "N -1.48 2.50 -0.32", "N 1.28 2.43 1.01", "N -2.49 -0.11 1.54", "N -2.45 -0.11 -1.63", "N 2.96 -0.12 0.35", "N 1.31 -2.62 -0.93", "N -1.48 -2.71 0.38", "Ga 1.55 0.73 -2.61", "Ga 0.36 3.11 -0.57", "N 0.18 -0.21 -3.29", "Ga 0.32 -2.04 -2.68", "Ga -2.41 -2.05 -1.30", "Ga -1.53 0.55 3.07"]}, "in_the_perfect_crystal": {"nearest_atoms": "4 Ga at 2.06–2.47 Å", "ang_off_its_site": 0.16, "host_atoms_that_moved_over_0.3_bonds": 0, "Lowdin_charge_e": -0.15, "moment_added_to_the_cell_muB": 0.0, "charge_correction_eV": 0.38, "atoms": ["H 0.00 0.00 0.00", "Ga 0.98 0.54 1.72", "Ga 0.99 0.55 -1.75", "Ga -2.04 0.55 -0.01", "Ga -0.02 -2.47 -0.01", "N 0.90 2.44 1.58", "N 0.90 2.44 -1.60", "N -1.85 2.44 -0.01", "Ga -0.02 3.09 -0.01", "N 2.73 -0.17 1.57", "N 2.73 -0.17 -1.59", "N -0.03 -0.17 3.16", "N -0.03 -0.17 -3.18", "N -2.76 -0.17 1.58", "N -2.76 -0.17 -1.60", "N 0.91 -2.75 1.60", "N 0.91 -2.75 -1.62", "N -1.87 -2.75 -0.01"]}}, "run_times": ["r²SCAN relaxation of the host alone in the dipole's cell, with a search for lower electronic states, in our DFT code (576 atoms): 417 s on 32 vCPUs (AMD EPYC).", "a search of a defect's sites and shapes, with the learned potential PET-MAD, 2 runs (576 atoms): 261 to 513 s each on 16 vCPUs (AMD EPYC, Intel Xeon).", "r²SCAN relaxation of the defect in the dipole's cell, with a search for lower electronic states, in our DFT code, 23 runs (576 atoms): 459 to 2,739 s each on 32 vCPUs (AMD EPYC).", "relaxations with a learned potential, and not DFT, 9 runs (576 atoms): 11 to 21 s each on one shared H100.", "r²SCAN relaxation of the host after the guest has left, in the dipole's cell, with a search for lower electronic states, in our DFT code, 3 runs (576 atoms): 629 to 812 s each on 32 vCPUs (AMD EPYC).", "HSE06 single point of the defect in the dipole's cell, with a search for lower electronic states, in our DFT code, 2 runs (576 atoms): 61 to 66 s each on one H100.", "HSE06 single point of the host alone in the dipole's cell, with a search for lower electronic states, in our DFT code (576 atoms): 57 s on one H200.", "HSE06 single point of the defect in the dipole's cell, with a search for lower electronic states, in our DFT code (576 atoms): 57 s on one H200.", "r²SCAN relaxation of carriers that the clean core traps, in the dipole's cell, with a search for lower electronic states, in our DFT code, 4 runs (576 atoms): 450 to 2,179 s each on 32 vCPUs (AMD EPYC, Intel Xeon).", "dielectric-dependent r²SCAN hybrid single point of the defect in the dipole's cell, with a search for lower electronic states, in our DFT code (576 atoms): 78 s on one H100.", "dielectric-dependent r²SCAN hybrid single point of the host alone in the dipole's cell, with a search for lower electronic states, in our DFT code (576 atoms): 71 s on one H200.", "r²SCAN relaxation of the host alone in the perfect supercell, with a search for lower electronic states, in our DFT code (576 atoms): 513 s on 32 vCPUs (AMD EPYC).", "r²SCAN relaxation of the defect in the perfect supercell, with a search for lower electronic states, in our DFT code, 13 runs (576 atoms): 452 to 2,258 s each on 32 vCPUs (AMD EPYC).", "HSE06 single point of the defect in the perfect supercell, with a search for lower electronic states, in our DFT code, 2 runs (576 atoms): 57 s each on one H200.", "HSE06 single point of the host alone in the perfect supercell, with a search for lower electronic states, in our DFT code (576 atoms): 57 s on one H200.", "dielectric-dependent r²SCAN hybrid single point of the defect in the perfect supercell, with a search for lower electronic states, in our DFT code (576 atoms): 71 s on one H200.", "dielectric-dependent r²SCAN hybrid single point of the host alone in the perfect supercell, with a search for lower electronic states, in our DFT code (576 atoms): 70 s on one H200."]}